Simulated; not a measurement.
{"formula": "ZrS3", "space_group": "P2_1/m", "property": "the optical frequencies, with the atoms that move in each", "method": {"name": "lattice dynamics at Γ, starting from the crystal as relaxed in r²SCAN-L", "program": "VASP 6.6.1", "run_in": "r²SCAN-L", "as_run": ["VASP calculated the vibrations at Γ from displacements in r²SCAN-L, for the relaxed crystal."], "in_general": "The harmonic frequencies at the zone centre of the primitive cell are calculated in the ground state's own method and magnetic order, for a metal or an insulator. They leave out the longitudinal shift, anharmonicity and the rest of the zone, so they can't show that a crystal is stable. Against 15 or more crystals' measurements, r²SCAN's and HSE06's highest frequency was typically 2 or 3% off, more if soft. Our DFT code gives the force constants, or VASP the forces on displaced atoms, from which our own scripts take them. The scripts impose the crystal's symmetry and the acoustic sum rule, and find the modes."}, "notes": ["VASP calculated the vibrations at Γ from displacements in r²SCAN-L, for the relaxed crystal."], "values": {"lowest_optical_vibration_at_Γ_in_cm⁻¹": 78, "highest_vibration_at_Γ_without_the_longitudinal_shift_in_cm⁻¹": 523}, "structure": {"cell": {"a": 5.181, "b": 3.644, "c": 9.21, "beta": 97.55}, "sites": [["Zr", "2e", 0.2146, 0.25, 0.3487], ["S", "2e", 0.0263, 0.25, 0.8228], ["S", "2e", 0.6265, 0.25, 0.8237], ["S", "2e", 0.7375, 0.25, 0.447]], "relaxed_in": "r²SCAN-L", "starting_structure": "a calculated one from the Materials Project"}, "notes_on_the_results": {"notes": ["Optical vibrations at Γ in cm⁻¹, each with the element that has the largest share of its kinetic energy: 78 (74% S), 92 (54% Zr), 96 (90% S), 114 (56% S), 131 (100% S), 135 (100% S), 141 (50% S), 214 (98% S), 226 (99% S), 229 (59% S), 231 (95% S), 235 (51% S), 268 (76% S), 271 (77% S), 276 (73% S), 287 (59% S), 310 (93% S), 311 (79% S), 343 (73% S), 520 (99% S), 523 (99% S). In a polar crystal these are the transverse frequencies.", "Each element's frequency in cm⁻¹, if one of its atoms moved in every primitive cell, all in step, with the other atoms held, as a root mean square over sites and directions: Zr 195 and S 267. That leaves out the forces between an atom and its own copies, the nearest 3.6 Å away, so an atom that moved alone could be far faster. The root mean square of all the frequencies at Γ, with the three acoustic ones as zero, is 251 cm⁻¹."]}, "run_times": {"this_calculation": ["VASP, r²SCAN-L forces in one displaced cell for Γ phonons, 16 runs (8 atoms, 144 k-points): 90 s to 3.2 min each on 16 vCPUs, summing to 36 min."]}}